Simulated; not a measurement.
{"material": "amorphous SiO₂/largely crystalline HfO₂ with an oxide layer of 75% Dy and 25% Sc", "family": "dipole layers between amorphous silica and largely crystalline hafnia", "design": {"dopant": "Sc", "codopant": "Dy", "share": 75}, "added_cations_1e14_per_cm2": {"Dy": 5.44, "Sc": 1.81}, "method": "Learned potentials made this structure. NEP89 quenched the two films, and PET-MAD relaxed them, and then, with every mass set to 25 u, melted the middle of the stack at 5000 K, held it at 3200 K for 4.5 ps, cooled it to 1400 K in 9 ps and then to 100 K, and relaxed it. r²SCAN in our DFT code at 500 eV (PAW, Γ point, dipole correction) then relaxed it for up to 12 steps, towards 0.12 eV/Å. Atoms tagged 0 stayed where the potentials put them, and those tagged 2 moved as one body. The undoped stacks' and crystalline oxides' values were calculated beforehand in our DFT code, with the same PAW files. A threshold shift is the vacuum step of a blank, which is the same stack with a layer of HfO₂, less this stack's. The learned potential is poor for open 4f shells, so it melted Y in place of Dy, and only the DFT relaxation tells the two apart. There Dy is trivalent, with its 4f electrons held in the core, so their levels are left out of the gap.", "check_against_measurements": "This method missed its check: for six elements, differences between mean shifts were 0.32 V off, where 0.25 was allowed and predicting no change gives 0.44. That supports a large change's direction, and not its size. The other quantities are unchecked. Measured with Dy alone, in other stacks: about −0.25 V from a 1 nm cap, of which an unknown share reached the interface (Van Elshocht et al., Journal of Vacuum Science and Technology B 27, 209, 2009). Measured with Sc alone, in other stacks: −0.05 V for a whole film of its oxide, with fixed charge taken out (Adachi et al., ECS Transactions 11(4), 157, 2007).", "limits": "There is no silicon channel, gate metal or fixed charge, and the layer was put at the interface by hand. The potentials have no explicit long-range electrostatics. PET-MAD's energies favour large dipoles more than r²SCAN's do, so it probably exaggerates differences between layers. The slab's free faces can set its gap. The melt's height is fixed by an assumed volume for each oxide, which the added thickness mostly repeats.", "note": "This is one small glass. Its step scatters from glass to glass by 0.6 to 1.2 V, depending on the layer, so only the mean of many is a prediction. A state's shares are as our DFT code divides it among the atoms, and another division would give other shares.", "caution": "Some of these results are doubtful; see the notes after them.", "zero_of_the_shifts": "The blank only adds HfO₂ to HfO₂, which should shift nothing, yet its vacuum step lies 0.26 ± 0.05 V from that of the stack with no layer, for an unknown cause. So the zero of these shifts is unsure by about that much, and those from the blank were mostly more negative than the measured ones.", "threshold_shift_of_all_cells_V": {"mean": -0.432, "standard_error": 0.078, "cells": 127, "mean_from_the_stack_with_no_layer": -0.169}, "r2SCAN": {"vacuum_step_hafnia_less_silica_eV": -0.258, "slab_gap_eV": 4.036, "highest_filled_state_shares": {"O": 0.95, "Si": 0.0, "Hf": 0.05, "Dy": 0.0, "Sc": 0.0}, "lowest_empty_state_shares": {"O": 0.65, "Si": 0.15, "Hf": 0.02, "Dy": 0.12, "Sc": 0.07}, "threshold_shift_V": -1.603, "largest_force_left_eV_per_angstrom": 0.354, "dopants": {"Dy": {"effective_coordination_number": 4.92, "oxygen_bond_angstrom": 2.242, "share_of_its_oxygens_on_Si": 0.3, "share_of_its_oxygens_on_Hf": 0.55}, "Sc": {"effective_coordination_number": 4.65, "oxygen_bond_angstrom": 2.094, "share_of_its_oxygens_on_Si": 0.1, "share_of_its_oxygens_on_Hf": 0.9}}, "Si_O_Si_bridges": 45, "oxygens_on_one_Si": 6, "O_O_bonds": 0}, "structure_from_the_learned_potentials": {"cell_angstrom": [10.5, 10.5, 29.0], "elements": "O O O O Si O Si O O O O O Si O O Si Si Si O Si Si O O O Si O Si O O Si O O O Si O O O O O Si Si O O Si O O O O O Si Si O O O O O O Si Si O Si O O O Si Si O O Si O O Si O Hf Hf O O O O O O O O O O O O Hf O O Hf Hf O O O Hf Hf O O Hf O Hf Hf O Hf Hf Hf Hf O O Hf O Hf O O O O O O O O O O Hf O O O O Hf Hf Hf Hf O O O O Hf O Hf O O Hf O O Dy Dy O Sc O O Sc O Dy Dy Dy O O O O O Dy O O O", "tags": "01001111001000010100011011110001001000001110110010001011111100011010110121211222221112211222122211121112112111222212111121112122211212222221211111111111111111111111", "positions_angstrom": [[7.958, 3.794, 7.598], [6.188, 8.506, 9.913], [5.118, 6.359, 5.298], [9.864, 5.05, 6.047], [2.982, 9.562, 9.605], [0.998, 2.763, 9.89], [3.9, 4.823, 10.44], [5.809, 10.032, 12.08], [9.252, 0.925, 7.749], [0.346, 1.408, 5.616], [4.817, 3.931, 11.478], [6.62, 9.999, 7.612], [1.799, 3.466, 8.56], [5.679, 4.941, 7.387], [5.818, 0.955, 5.439], [10.133, 7.354, 12.124], [1.825, 1.175, 6.294], [6.179, 6.955, 10.432], [1.164, 7.209, 6.505], [4.845, 2.131, 5.99], [5.746, 4.946, 5.754], [6.582, 3.593, 9.676], [6.476, 1.971, 11.736], [1.703, 10.051, 6.299], [0.855, 1.239, 10.479], [4.083, 8.848, 13.547], [8.595, 4.991, 13.223], [7.406, 4.366, 12.223], [5.318, 7.782, 7.628], [0.31, 5.913, 7.079], [3.46, 8.271, 5.953], [0.434, 1.141, 12.119], [8.858, 8.914, 8.778], [5.643, 9.071, 8.561], [3.544, 8.75, 10.922], [2.117, 8.838, 8.378], [7.311, 4.863, 5.289], [4.976, 3.59, 5.238], [1.847, 2.175, 7.582], [2.095, 8.552, 6.78], [9.093, 7.344, 9.335], [9.996, 8.967, 12.045], [7.543, 0.368, 9.966], [9.296, 1.217, 6.12], [8.83, 6.539, 12.681], [3.26, 3.942, 9.177], [4.357, 10.012, 8.879], [9.771, 6.56, 8.104], [7.698, 6.609, 9.894], [6.4, 3.652, 8.071], [5.002, 7.804, 6.028], [8.697, 2.614, 5.544], [10.186, 7.092, 10.51], [8.28, 0.032, 5.57], [10.116, 0.371, 9.967], [8.306, 0.339, 12.496], [2.679, 5.342, 11.305], [8.853, 0.011, 9.036], [7.027, 0.495, 11.504], [0.874, 6.958, 13.048], [6.719, 10.214, 5.975], [3.318, 1.574, 5.716], [5.481, 2.404, 7.5], [10.253, 10.367, 14.206], [9.864, 10.421, 12.649], [8.514, 4.124, 6.101], [2.188, 0.367, 10.172], [6.064, 8.851, 5.35], [6.37, 3.507, 11.294], [5.011, 5.952, 9.905], [1.253, 4.799, 7.811], [4.729, 8.703, 12.092], [6.253, 2.483, 21.939], [8.697, 9.545, 19.726], [7.718, 2.48, 23.331], [1.958, 6.004, 18.055], [10.079, 4.298, 20.115], [1.0, 5.983, 21.942], [1.0, 9.487, 21.938], [1.003, 2.486, 21.948], [8.976, 9.496, 21.741], [3.764, 7.737, 23.697], [7.372, 9.572, 18.186], [2.313, 7.787, 19.786], [6.627, 0.543, 16.25], [6.57, 4.228, 23.761], [3.727, 9.497, 21.742], [0.782, 0.883, 18.331], [7.54, 4.251, 19.799], [3.762, 4.235, 23.708], [5.14, 7.731, 22.232], [7.723, 5.98, 23.33], [3.197, 0.52, 15.462], [1.325, 7.736, 23.75], [8.978, 2.484, 21.749], [5.134, 0.733, 22.231], [6.015, 4.343, 18.304], [5.29, 2.079, 14.601], [1.94, 3.515, 14.69], [10.384, 0.736, 22.233], [4.857, 0.689, 20.075], [6.199, 7.76, 18.29], [3.482, 9.437, 19.533], [6.576, 7.731, 23.757], [3.401, 6.027, 19.595], [6.107, 0.713, 18.415], [7.723, 9.484, 23.327], [3.425, 2.48, 19.605], [5.578, 4.036, 16.36], [0.473, 0.746, 16.33], [2.472, 5.983, 23.327], [6.25, 9.482, 21.942], [2.471, 2.484, 23.336], [9.01, 4.235, 23.705], [9.906, 5.939, 17.972], [1.318, 0.733, 23.76], [2.346, 0.693, 19.66], [4.836, 4.178, 19.993], [2.108, 2.6, 17.887], [7.575, 7.688, 19.782], [9.01, 0.732, 23.706], [10.108, 7.718, 20.005], [2.342, 4.229, 19.883], [8.698, 5.94, 19.629], [6.567, 0.733, 23.756], [10.102, 0.777, 20.11], [3.76, 0.736, 23.704], [1.322, 4.237, 23.762], [10.388, 7.736, 22.229], [8.692, 2.558, 19.633], [0.771, 7.669, 18.273], [10.386, 4.232, 22.236], [4.883, 7.806, 20.054], [8.977, 5.986, 21.745], [9.014, 7.737, 23.698], [3.73, 5.981, 21.745], [2.471, 9.488, 23.326], [3.727, 2.488, 21.75], [5.135, 4.229, 22.236], [7.258, 2.544, 17.89], [6.251, 5.979, 21.945], [6.862, 2.55, 15.761], [7.414, 7.974, 16.265], [4.698, 2.277, 18.031], [1.562, 4.962, 13.036], [1.568, 9.557, 15.554], [4.837, 6.109, 18.159], [0.876, 4.258, 18.512], [9.945, 9.672, 18.182], [7.356, 5.924, 17.902], [8.654, 6.458, 16.273], [7.562, 0.846, 19.864], [5.076, 10.455, 14.69], [8.722, 9.773, 16.315], [3.552, 2.692, 15.98], [8.608, 2.203, 15.028], [5.682, 7.35, 11.954], [10.357, 7.989, 16.258], [10.002, 4.131, 13.105], [4.864, 9.451, 18.015], [0.111, 2.196, 14.57], [10.061, 2.557, 18.185], [8.216, 5.126, 14.804], [1.987, 9.328, 17.747]]}, "structure_after_r2SCAN": {"cell_angstrom": [10.5, 10.5, 29.0], "elements": "O O O O Si O Si O O O O O Si O O Si Si Si O Si Si O O O Si O Si O O Si O O O Si O O O O O Si Si O O Si O O O O O Si Si O O O O O O Si Si O Si O O O Si Si O O Si O O Si O Hf Hf O O O O O O O O O O O O Hf O O Hf Hf O O O Hf Hf O O Hf O Hf Hf O Hf Hf Hf Hf O O Hf O Hf O O O O O O O O O O Hf O O O O Hf Hf Hf Hf O O O O Hf O Hf O O Hf O O Dy Dy O Sc O O Sc O Dy Dy Dy O O O O O Dy O O O", "tags": "01001111001000010100011011110001001000001110110010001011111100011010110121211222221112211222122211121112112111222212111121112122211212222221211111111111111111111111", "positions_angstrom": [[7.958, 3.794, 7.598], [6.229, 8.552, 9.908], [5.118, 6.359, 5.298], [9.864, 5.05, 6.047], [2.985, 9.568, 9.604], [0.991, 2.791, 9.856], [3.85, 4.943, 10.346], [5.874, 10.073, 12.003], [9.252, 0.925, 7.749], [0.346, 1.408, 5.616], [4.704, 4.061, 11.435], [6.62, 9.999, 7.612], [1.799, 3.466, 8.56], [5.679, 4.941, 7.387], [5.818, 0.955, 5.439], [9.909, 7.559, 12.109], [1.825, 1.175, 6.294], [6.165, 7.009, 10.437], [1.164, 7.209, 6.505], [4.845, 2.131, 5.99], [5.746, 4.946, 5.754], [6.53, 3.663, 9.658], [6.235, 1.998, 11.569], [1.703, 10.051, 6.299], [0.868, 1.265, 10.416], [4.089, 9.119, 13.53], [8.478, 5.11, 13.071], [7.319, 4.413, 12.109], [5.318, 7.782, 7.628], [0.31, 5.913, 7.079], [3.46, 8.271, 5.953], [0.418, 1.23, 12.019], [8.858, 8.914, 8.778], [5.643, 9.071, 8.561], [3.554, 8.786, 10.928], [2.117, 8.838, 8.378], [7.311, 4.863, 5.289], [4.976, 3.59, 5.238], [1.847, 2.175, 7.582], [2.095, 8.552, 6.78], [9.071, 7.348, 9.323], [9.569, 9.133, 11.931], [7.561, 0.434, 9.904], [9.296, 1.217, 6.12], [8.625, 6.707, 12.666], [3.262, 3.965, 9.137], [4.357, 10.012, 8.879], [9.771, 6.56, 8.104], [7.675, 6.624, 9.877], [6.4, 3.652, 8.071], [5.002, 7.804, 6.028], [8.697, 2.614, 5.544], [10.124, 7.154, 10.539], [8.28, 0.032, 5.57], [10.148, 0.367, 9.916], [8.27, 0.727, 12.416], [2.613, 5.585, 11.092], [8.865, 0.005, 9.021], [6.998, 0.61, 11.41], [0.663, 7.3, 13.047], [6.719, 10.214, 5.975], [3.318, 1.574, 5.716], [5.481, 2.404, 7.5], [10.246, 10.559, 14.058], [9.757, 10.584, 12.544], [8.514, 4.124, 6.101], [2.202, 0.394, 10.137], [6.064, 8.851, 5.35], [6.227, 3.565, 11.251], [5.002, 6.038, 9.848], [1.253, 4.799, 7.811], [4.739, 8.796, 12.118], [6.12, 3.1, 21.54], [8.618, 10.134, 19.299], [7.585, 3.098, 22.933], [1.901, 6.563, 17.672], [9.96, 4.899, 19.714], [0.867, 6.601, 21.543], [0.867, 10.105, 21.54], [0.87, 3.104, 21.55], [8.843, 10.114, 21.342], [3.631, 8.354, 23.299], [7.285, 10.029, 17.756], [2.228, 8.351, 19.442], [6.543, 1.154, 15.941], [6.437, 4.846, 23.362], [3.594, 10.115, 21.344], [0.729, 1.492, 17.964], [7.44, 4.895, 19.344], [3.629, 4.852, 23.31], [5.007, 8.349, 21.833], [7.589, 6.598, 22.932], [3.28, 1.049, 15.095], [1.192, 8.353, 23.352], [8.845, 3.102, 21.351], [5.001, 1.351, 21.832], [5.935, 4.98, 17.866], [5.402, 2.619, 14.2], [1.885, 3.896, 14.368], [10.251, 1.354, 21.835], [4.762, 1.293, 19.687], [6.019, 8.36, 18.102], [3.343, 10.06, 19.175], [6.442, 8.349, 23.358], [3.289, 6.583, 19.224], [6.022, 1.29, 17.999], [7.59, 10.102, 22.929], [3.364, 3.082, 19.213], [5.471, 4.58, 15.967], [0.655, 1.301, 15.946], [2.339, 6.601, 22.929], [6.116, 10.1, 21.543], [2.338, 3.102, 22.937], [8.877, 4.853, 23.306], [9.835, 6.525, 17.613], [1.185, 1.351, 23.361], [2.242, 1.315, 19.318], [4.741, 4.78, 19.562], [2.072, 3.207, 17.519], [7.446, 8.282, 19.532], [8.876, 1.35, 23.307], [9.985, 8.35, 19.593], [2.23, 4.816, 19.53], [8.593, 6.566, 19.239], [6.434, 1.351, 23.358], [9.995, 1.398, 19.711], [3.627, 1.354, 23.306], [1.189, 4.855, 23.364], [10.254, 8.354, 21.83], [8.606, 3.174, 19.205], [0.728, 8.224, 17.922], [10.253, 4.85, 21.838], [4.755, 8.401, 19.708], [8.844, 6.604, 21.346], [8.881, 8.355, 23.299], [3.597, 6.598, 21.346], [2.338, 10.105, 22.927], [3.594, 3.106, 21.351], [5.001, 4.847, 21.837], [7.215, 3.199, 17.471], [6.118, 6.597, 21.547], [6.938, 3.213, 15.338], [7.732, 8.661, 15.386], [4.645, 2.837, 17.653], [1.469, 5.339, 12.827], [1.676, 9.998, 15.3], [4.735, 6.714, 17.796], [0.798, 4.839, 18.127], [9.87, 10.331, 17.751], [7.263, 6.688, 17.453], [8.694, 7.111, 15.863], [7.488, 1.429, 19.387], [5.152, 10.974, 14.391], [8.673, 10.515, 15.88], [3.592, 3.184, 15.605], [8.642, 2.309, 14.84], [5.637, 7.403, 11.951], [10.563, 8.459, 15.962], [9.937, 4.391, 12.875], [4.774, 10.044, 17.683], [0.127, 2.492, 14.215], [10.002, 3.149, 17.767], [8.042, 5.082, 14.635], [1.964, 9.927, 17.476]]}, "notes_on_the_results": {"known_limit": "Where our DFT code holds a lanthanide's 4f shell in the core, it uses pslibrary's PAW files with an added f projector. That projector was set by agreement with VASP, so a repeat in VASP isn't wholly independent. "}, "run_times": ["melt and quench of 2 cells with the learned potential PET-MAD, 64 runs (164 atoms): 2,870 to 5,125 s each on 4 vCPUs (AMD EPYC).", "r²SCAN relaxation in our DFT code, 128 runs (164 atoms): 122 to 1,159 s each on 16 vCPUs (AMD EPYC, Intel Xeon).", "HSE06 single point in our DFT code, 4 runs (164 atoms): 461 to 818 s each on 16 vCPUs (AMD EPYC, Intel Xeon)."]}